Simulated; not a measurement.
{"formula": "InGaO3", "space_group": "R-3", "property": "core-level shift in X-ray photoemission", "of": {"line": "Ga 2p", "reference": "gallium, in space group 64"}, "method": {"name": "r²SCAN without spin–orbit coupling, with a core electron taken out of one atom in a supercell of 80 atoms, and the valence electrons relaxed (ΔSCF). Our own script subtracts the reference crystal's result", "program": "VASP 6.6.1, with our DFT code and pydefect 0.10.1 for a charged supercell's images", "known_error": "In our tests on 16 lines of oxides with a gap, 11 shifts were 0.4 to 1.5 eV above the measured ones, by 1.1 on average, and the others, which were Ti's and those of the narrow-gap Bi₂O₂Se, were up to 0.8 below them."}, "notes": ["The hole leaves the supercell charged. The screening part includes a correction of +0.50 eV for its periodic images, with the electrons' permittivity of 4.2 to 4.3 that our DFT code gives in r²SCAN.", "Counted from the valence band's top, as the known error's measurements of such crystals are too, a shift tells as much of that top as of the atom's charge. Counted from the Fermi level, as most spectra are, the line would lie higher by up to that top's real distance from the conduction band. The top is r²SCAN's, whose error differs between kinds of state, so a small shift between two crystals with unlike tops may be the functional's.", "A positive shift is a higher binding energy than the reference's. The initial-state part is from the level's depth in the ground state, and the screening part is positive where the hole is screened less well than in the reference. Satellites, vibrations and surfaces are left out.", "The level's depth is from the crystal's own cell, and the screening part from two runs of the supercell with the same settings, with the hole and without. There the hole's atom is a species of its own, and the others may have softer PAW files.", "The reference was calculated at its measured structure.", "The remaining notes are on the crystal's structure and ground state.", "The gap of an oxide of Zn, Cd, In or tetravalent Sn in r²SCAN is often half the real one."], "structure": {"cell": {"a": 5.226, "c": 14.113}, "sites": [["In", "6c", 0, 0, 0.1382], ["Ga", "6c", 0, 0, 0.3504], ["O", "18f", 0.0223, 0.3797, 0.9216]], "relaxed_in": "r²SCAN", "starting_structure": "a calculated one from the Alexandria database"}, "values": {"binding_energy_from_the_valence_band_top_eV": 1115.0, "binding_energy_shift_eV": -1.4, "initial_state_part_eV": -3.49, "screening_part_eV": 2.09, "counted_from": "the valence band's top", "reference_counted_from": "the Fermi level"}, "ground_state": {"method": "r²SCAN", "program": "our DFT code", "energy_above_hull_meV_per_atom": 44, "magnetic_order": "none"}, "notes_on_the_results": {"notes": ["The remaining notes are on the crystal's structure and ground state.", "The crystal lies 44 meV per atom above another structure of this formula, a measured one (COD 4031807) in space group P6_3/mmc."]}, "run_times": {"this_property": ["Our DFT code, r²SCAN DFPT permittivity and Born charges with their ground state (10 atoms, 196 k-points, further k-points of its own for the field's response): 18 s on 16 vCPUs (AMD EPYC).", "pydefect, image-charge correction: 3 s on 4 vCPUs (AMD EPYC).", "Its runs, timed or not, include those on its reference."]}}